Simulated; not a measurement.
{"formula": "Fe2Pt9Au", "space_group": "P4/mmm", "property": "electric field gradients and quadrupole couplings", "method": {"name": "r²SCAN", "program": "dft", "known_error": "These runs use the DFT code's usual PAW data, as the ground state did."}, "notes": ["The gradients are for atoms at rest. Vzz is the tensor's principal value of largest size. A coupling is the size of eQVzz/h, for the isotope's tabulated quadrupole moment Q (Stone, IAEA, INDC(NDS)-0833, 2021). A site's number counts its element's sites in the structure's order.", "Spin–orbit coupling is left out, which can move the gradients at and beside Pt and Au. In our tests it moved some heavy elements' by next to nothing, and Bi's in Bi₂Se₃ by over half.", "At Fe, Pt1, Pt2, Pt3 and Pt4, a coarser mesh of k-points may change the gradient by up to a quarter, or by 0.04 × 10²¹ V/m² where it is small.", "The gradients are those of the magnetic state, whose order, uneven filling of the orbitals or slight distortion can give a site a gradient or an asymmetry that the structure's symmetry forbids. Where it makes a site's atoms differ, the largest is given. An NQR line leaves out the hyperfine field of that order, which would split it.", "The remaining notes are on the crystal's structure and ground state.", "r²SCAN puts the magnetic metals Cr, Fe and Co too low in energy beside many of their compounds, so one that has been made can seem unstable, most of all where that element is among its competing phases.", "r²SCAN can give a metal moments that are too large, or that the real one lacks, and can choose the wrong order."], "caution": "Some of these results are doubtful; see the notes after them.", "structure": {"cell": {"a": 3.915, "c": 11.789}, "sites": [["Fe", "2g", 0, 0, 0.3319], ["Pt", "1c", 0.5, 0.5, 0], ["Pt", "2e", 0, 0.5, 0.5], ["Pt", "2h", 0.5, 0.5, 0.3384], ["Pt", "4i", 0, 0.5, 0.1771], ["Au", "1a", 0, 0, 0]], "relaxed_in": "r²SCAN", "starting_structure": "a calculated one from the Alexandria database"}, "values": {"sites": {"Fe": {"Vzz_1e21_V_per_m2": -0.16, "asymmetry": 0.0}, "Pt1": {"Vzz_1e21_V_per_m2": 1.91, "asymmetry": 0.0}, "Pt2": {"Vzz_1e21_V_per_m2": -6.25, "asymmetry": 0.05}, "Pt3": {"Vzz_1e21_V_per_m2": -6.13, "asymmetry": 0.0}, "Pt4": {"Vzz_1e21_V_per_m2": -4.06, "asymmetry": 0.28}, "Au": {"Vzz_1e21_V_per_m2": 3.14, "asymmetry": 0.0, "Vzz_axis": "along c", "isotope": "197Au", "quadrupole_coupling_size_MHz": 41.6, "highest_NQR_line_MHz": 20.8}}}, "ground_state": {"method": "r²SCAN", "program": "dft", "energy_above_hull_meV_per_atom": 23, "magnetic_order": "ferromagnetic"}, "notes_on_the_results": {"notes": ["At Au, a coarser mesh of k-points changes the gradient by 6%.", "By Löwdin's projections in the DFT code, Au's d orbitals hold 9.65 electrons, and dxy + dx²−y² − (dxz + dyz)/2 − dz² is −0.03, with z along the axis of Vzz. These counts move charge from anions to cations, so they compare only between sites with like neighbours, and to about 0.03 electron. A positive imbalance makes Vzz more positive, but uneven p orbitals, which aren't counted, often outweigh it.", "The gradient at Pt1, Pt2, Pt3 and Pt4 is what is left of large parts that cancel.", "The gradient at Au is less sure than the known error says. Those of linear gold(I) were 11 to 38% too small, and those of square-planar gold(III) up to 1.9 mm/s off, most of all where the measured one is near zero.", "We haven't compared a gradient at Pt1, Pt2, Pt3 and Pt4 with measurement, so the known error doesn't cover it."]}, "run_times": {"this_property": ["r²SCAN single point with electric field gradients, 3 runs (12 atoms, 1,024 k-points, spin-polarised): 36 to 98 s each on 16 vCPUs (Intel Xeon), summing to 3.2 min.", "r²SCAN search for the lowest filling of the orbitals with electric field gradients (12 atoms, 1,024 k-points, spin-polarised): 6.8 min on 16 vCPUs (Intel Xeon).", "r²SCAN single point with electric field gradients on a coarser k-mesh as a check (12 atoms, 486 k-points, spin-polarised): 1.8 min on 4 vCPUs (Intel Xeon).", "r²SCAN single point (12 atoms, 648 k-points, spin-polarised): 39 s on 16 vCPUs (AMD EPYC).", "Together these used 2.9 vCPU-hours."]}}